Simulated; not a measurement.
{"formula": "Cs3Tl3VBr8", "space_group": "R-3m", "property": "magnetic ordering temperature, exchange couplings and magnons", "method": {"name": "r²SCAN+U+rVV10 (U = 1 eV on V) fit to collinear orders' energies, with a classical Monte Carlo", "program": "The DFT code and UppASD 6.0.2", "known_error": "On oxides and fluorides with a U it was mostly too low, and came within a quarter of the measured ordering temperature for 7 of 9 in our first test but only 1 of 11 in a second, where it gave 0.1 to 2 times the measured one, and it was far too high for a ferromagnetic iodide."}, "notes": ["These values belong to the calculated collinear order, which may well not be the real one, and another order would have others.", "The couplings are from the energies of collinear orders, with the relaxed crystal held. 6 runs were made, in cells of up to 30 atoms. The k-meshes have 8 to 16 points.", "The Curie–Weiss temperature is much rougher than an ordering temperature, and can have the wrong sign where couplings compete.", "A coupling's neighbours are the number of such pairs that an atom of its first site has, on average.", "With the same couplings, quantum spins S would have mean-field and Curie–Weiss temperatures (S + 1)/S times as large as these classical ones.", "With a U the couplings and magnons may still be too strong. Classical spins order too low, which can hide that in the temperature.", "The values leave out spin–orbit coupling.", "The remaining notes are on the crystal's structure and ground state.", "In our tests on five chlorides and bromides, the gap in r²SCAN with a U was up to 1.5 eV too narrow.", "With spin–orbit coupling a gap in r²SCAN+U+rVV10 is usually too narrow, so it needn't be nearer the real one than the gap without.", "r²SCAN+U+rVV10 can choose the wrong magnetic order, or give one to a crystal that really has none."], "caution": "Some of these results are doubtful; see the notes after them.", "values": {"neel_temperature_K": 0.97, "mean_field_temperature_K": 1.3, "curie_weiss_temperature_K": -1.3, "model_keeps_the_order": true, "magnon_bandwidth_meV": 0.23, "mean_spins_with_what_they_induce_μB": {"V": 3.0}, "chief_couplings": [{"pair": "V–V", "distance_Å": 9.32, "neighbours": 6, "spins": "opposed", "J_meV": -0.06}]}, "structure": {"cell": {"a": 9.854, "c": 22.157}, "sites": [["Cs", "9d", 0.5, 0, 0.5], ["Tl", "9e", 0.5, 0, 0], ["V", "3b", 0, 0, 0.5], ["Br", "6c", 0, 0, 0.2587], ["Br", "18h", 0.1291, 0.8709, 0.5712]], "relaxed_in": "r²SCAN+U+rVV10 (U = 1 eV on V)", "starting_structure": "a calculated one from the Alexandria database"}, "ground_state": {"method": "r²SCAN+U+rVV10", "program": "dft", "energy_above_hull_meV_per_atom": 89, "magnetic_order": "antiferromagnetic", "kind_of_order_is_decided_in_this_method": false}, "notes_on_the_results": {"notes": ["They are fitted to E = −Σ J e·e over pairs of unit vectors, so a positive J favours parallel spins. There is 1 coupling, out to 9.3 Å, which takes in those of longer bonds. The fit misses the energies by 0.02 meV per spin, where those energies span 0.35 meV per spin.", "All of one atom's couplings add up to: V +0.35 meV. In such a sum each counts as positive where it favours this order. In the model, parallel spins lie 0.35 meV per spin above this order, with the structure held.", "In the model this order is stable against every small turn, so no spiral, canting or other order lies lower.", "The order's stiffness depends on distant couplings, which stand in for all longer ones, so the Monte Carlo's figure is rough.", "The magnons are from linear spin-wave theory without anisotropy, and long waves travel at 0.26 km/s in the fastest direction and 0.14 in the slowest. But the long waves depend too much on distant couplings for that to be given as a value.", "The remaining notes are on the crystal's structure and ground state.", "The magnetic order is undecided, since the lowest states are too close to rank with confidence. The spins lie 9.3 Å or more apart and hardly couple, so they would be paramagnetic at all but the lowest temperatures.", "The gap depends on the order: in r²SCAN+U+rVV10 and on the same k-points, another state, with a net moment of 3.0 μB per formula unit, has a gap that is 0.09 eV narrower.", "The ground state's band edges weren't searched for again with spin–orbit coupling, so its gap with that may be too wide."]}, "run_times": {"this_property": ["r²SCAN+U+rVV10 single point, 6 runs (30 atoms, spin-polarised): from 14 s (8 k-points) to 38 s (15 k-points) on 16 vCPUs (Intel Xeon), summing to 2.3 min.", "UppASD, classical Heisenberg Monte Carlo temperature scan with the model's ground state and spin waves (2 spins and 6 couplings per cell, supercells of some thousands of spins): 18 s on 16 vCPUs (AMD EPYC).", "Together these used 42 vCPU-minutes."]}}